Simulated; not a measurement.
{"material": "amorphous TeO₂", "defect": "W in place of Te", "method": "These results are calculated by density functional theory, in the hybrid HSE06 unless a key names another functional. The film is modelled by 6 periodic cells, with no surface, which were chosen from 8 for a low energy and a wide gap. First the learned potential PET-MAD-S 1.6 quenched them from the melt at about 50 K/ps, with springs to keep hot anions from pairing. r²SCAN then aged each by keeping whichever of over 100 local disturbances lowered it, and r²SCAN+rVV10 relaxed it to zero stress. Plain r²SCAN then relaxed its atoms once more. Each site is a random Te atom of a cell. The film only relaxes about the defect, and isn't melted or annealed with it, so an impurity that was there during growth may be bonded otherwise. Our plane-wave PAW DFT code relaxed each charge at fixed volume and spin, first in r²SCAN (500 eV) from distorted starts and from the neighbouring charges' structures, and then in HSE06 (450 eV) from the best of those, at Γ. Spin–orbit coupling and zero-point motion are left out. Charged cells have Kumagai and Oba's correction, and vertical levels that of Gake et al., both in our own code, with the film's dielectric constants from perturbation theory in r²SCAN, at Γ in one to three of its cells.", "known_error": "In our tests, mostly on vacancies, H and main-group guests in oxides and nitrides, a site's thermodynamic level in HSE06 moved by 0.05 eV in VASP at the same structures (root mean square), by 0.2 in a cell four times as large, and by 0.2 with 60% more starts, which moved a mean of six sites by 0.1. Most hardly moved, and a few by 1 eV or more. Those starts moved HSE06's vertical levels by 0.4 eV, and formation energies in both HSE06 and r²SCAN by 0.2, apart from two sites in Si₃N₄. Where we compared them, HSE06's gaps of such cells lay from about 1.5 eV under measured ones (SiO₂ and AlN) to about 1 over (Nb₂O₅), so whether a level near an edge is in a real film's gap isn't settled.", "check_against_measurements": "In HSE06, eleven vertical levels in amorphous oxides were 0.9 eV from measured absorption, photoemission and detrapping energies (root mean square), which misses our bar of 0.6, though an absorption also has the attraction that these leave out. The error in a change was 1.2 eV, against 2.1 for predicting none. HSE06's thermodynamic levels in two silicate glasses failed against redox potentials in melts: under 80% of pairs were in order, and changes were worse than predicting none. A melt compensates each charge and these cells don't, and the errors follow the defect's charge, by about 1 eV for each unit.", "definitions": "A level is the Fermi level at which two relaxed charges are equal in energy, whatever barrier lies between them. A vertical level keeps the atoms of its first charge, and has no attraction between electron and hole. Each method's edges are its own highest filled and lowest empty levels of the same cell with nothing added. They can be tail states, and they and the film's own traps can lie on the miscoordinated atoms that a fast quench leaves. U is the level at which a charge gains an electron less that at which it loses one. It is given only at sites where every carrier is on or beside the defect, and the spin on the W changes in both steps with no bond between anions made or broken, so its mean needn't be the difference of the mean levels. A carrier counts as spread if under about half of it lies in a sphere of 15 atoms' volume. So small a cell can't hold a shallow, hydrogen-like state. A state with no unpaired electron is spin-restricted. Each method has its own state of each charge, which is the lowest that it found, except that one with a spread carrier has to be 0.7 eV lower to count, and one with a carrier trapped elsewhere 0.5 eV. Charges that weren't tried can be lower, as the film itself can trap further carriers. A bond is any contact within 0.45 Å of the covalent radii's sum that no third atom bridges at over 80°. Formation energies have the Fermi level at the method's own valence edge, and exchange atoms with bcc W and trigonal Te. They leave out what the glass itself gained, where undoing the defect shows a gain. If the W held all the change, its formal valence would be the charge plus 4. An atom's spin or share is that in its Voronoi cell.", "charges_tried": ["+2", "+1", "0", "−1"], "site": "3 of 6", "place_angstrom": [9.98, 2.54, 9.64], "bonds_of_the_Te_that_was_there_in_r2scan": "O at 1.84, O at 1.95, O at 1.98 Å", "the_host_cells_atoms_by_number_of_bonds_in_r2scan": {"O": {"1": 4, "2": 59, "3": 5}, "Te": {"3": 6, "4": 21, "5": 7}}, "structure_before_relaxing_made_from_the_r2scan_host": {"lattice_angstrom": [[11.689, 0.413, 0.108], [0.408, 12.159, -0.186], [0.103, -0.189, 11.283]], "positions_angstrom": {"O1": [3.26, 4.94, 6.33], "O2": [4.18, 8.96, 10.59], "O3": [10.74, 4.18, 10.02], "O4": [5.55, 7.62, 1.23], "O5": [5.64, 3.93, 7.05], "O6": [0.35, 11.66, 9.03], "O7": [6.47, 4.13, 11.32], "O8": [8.82, 3.0, 3.57], "O9": [9.01, 12.42, 3.95], "O10": [1.46, 7.11, 0.15], "O11": [7.77, 5.45, 6.95], "O12": [10.88, 8.06, 4.29], "O13": [7.81, 9.71, 9.44], "O14": [1.95, 4.43, 10.61], "O15": [10.85, 7.01, 6.99], "O16": [8.89, 3.19, 0.95], "O17": [8.99, 0.51, 8.38], "O18": [0.44, 1.87, 5.2], "O19": [8.43, 5.95, 0.67], "O20": [6.99, 1.53, 10.5], "O21": [9.34, 10.75, 6.12], "O22": [8.94, 6.04, 4.64], "O23": [3.32, 7.07, 8.17], "O24": [5.22, 1.36, 7.02], "O25": [9.99, 0.0, 0.33], "O26": [1.69, 9.09, 3.88], "O27": [10.62, 7.76, 0.66], "O28": [4.15, 11.23, 5.41], "O29": [8.18, 9.56, 4.22], "O30": [6.61, 2.47, 1.99], "O31": [1.73, 1.72, 9.94], "O32": [3.09, 8.32, 1.69], "O33": [6.19, 5.41, 9.15], "O34": [1.6, 1.04, 2.68], "O35": [4.72, 3.92, 3.41], "O36": [8.31, 3.49, 9.14], "O37": [-0.43, -0.4, 6.59], "O38": [5.25, 12.32, 0.53], "O39": [4.53, 6.67, 3.9], "O40": [9.64, 10.31, 2.04], "O41": [8.12, 8.68, 0.53], "O42": [9.12, 7.38, 9.28], "O43": [6.41, 10.2, 6.38], "O44": [9.87, 3.98, 5.93], "O45": [3.16, 2.78, 8.02], "O46": [11.67, 6.57, 9.51], "O47": [6.04, 2.11, 4.54], "O48": [1.32, 6.47, 2.78], "O49": [2.12, 3.72, 2.27], "O50": [3.59, 11.19, 2.5], "O51": [4.33, 10.13, 8.07], "O52": [3.75, 5.55, 1.47], "O53": [4.48, 1.19, 9.74], "O54": [6.17, 12.07, 3.06], "O55": [6.7, 7.77, 7.94], "O56": [3.46, 1.34, 4.48], "O57": [1.02, 9.96, -0.29], "O58": [2.28, 9.59, 6.5], "O59": [5.37, 9.34, 3.53], "O60": [10.89, 2.61, 7.91], "O61": [13.44, 7.4, 5.84], "O62": [10.43, 5.86, 2.52], "O63": [10.73, 1.4, 2.59], "O64": [6.58, 7.69, 5.28], "O65": [7.82, 2.35, 6.4], "O66": [0.48, 2.58, 0.81], "O67": [7.73, 11.53, 0.38], "O68": [3.0, 11.38, 9.91], "Te69": [7.51, 4.32, 1.57], "Te70": [2.09, 5.96, 7.38], "Te71": [4.98, 1.97, 2.93], "Te72": [4.38, 9.57, 6.23], "Te73": [6.7, 0.92, 5.91], "Te74": [9.26, 10.42, 0.15], "Te75": [0.16, 5.71, -0.1], "Te76": [0.6, 11.78, -0.38], "Te77": [10.84, 6.19, 4.36], "Te78": [8.11, 4.29, 5.34], "Te79": [9.74, 10.68, 4.1], "Te80": [10.57, 11.31, 7.82], "Te81": [9.13, 7.36, 1.74], "Te82": [5.95, 5.99, 7.35], "Te83": [7.79, 8.96, 6.11], "Te84": [2.77, 12.04, 4.05], "Te85": [2.89, 9.55, 9.37], "Te86": [10.13, 6.02, 8.36], "Te87": [2.26, 3.03, 0.23], "Te88": [6.46, 3.32, 9.58], "Te89": [4.12, 3.04, 6.4], "Te90": [8.81, 1.54, 2.38], "Te91": [10.5, 1.92, 6.14], "Te92": [3.95, 7.2, 0.35], "Te93": [7.35, 7.98, 9.83], "Te94": [6.05, 7.59, 3.32], "Te95": [1.2, 8.15, 1.98], "Te96": [6.43, 12.06, 10.26], "Te97": [5.39, 10.77, 1.97], "Te98": [0.35, 2.43, 2.8], "Te99": [0.9, 8.7, 5.53], "Te100": [2.93, 0.85, 8.75], "Te101": [3.2, 5.15, 3.25], "W102": [9.98, 2.54, 9.64]}}, "gap_in_hse06_ev": 3.94, "gap_in_r2scan_ev": 3.1, "levels": [{"charges": "+2/+1", "above_valence_edge_in_hse06_ev": 2.7, "below_conduction_edge_in_hse06_ev": 1.25, "above_valence_edge_in_r2scan_ev": 2.25}, {"charges": "+1/0", "above_valence_edge_in_hse06_ev": 1.81, "below_conduction_edge_in_hse06_ev": 2.13, "above_valence_edge_in_r2scan_ev": 1.28, "notes_on_hse06": ["Here a carrier lies mainly on the film's atoms beyond the defect's first neighbours at charge 0, in a trap that the film has anyway or that the defect made."]}, {"charges": "0/−1", "above_valence_edge_in_hse06_ev": 2.9, "below_conduction_edge_in_hse06_ev": 1.04, "above_valence_edge_in_r2scan_ev": 2.36, "notes_on_hse06": ["Here a carrier lies mainly on the film's atoms beyond the defect's first neighbours at charge 0 and −1, in a trap that the film has anyway or that the defect made."]}, {"charges": "+2/0", "above_valence_edge_in_hse06_ev": 2.25, "below_conduction_edge_in_hse06_ev": 1.69, "above_valence_edge_in_r2scan_ev": 1.76, "notes_on_hse06": ["Here a carrier lies mainly on the film's atoms beyond the defect's first neighbours at charge 0, in a trap that the film has anyway or that the defect made."]}], "vertical_levels": [{"from_charge": "+2", "to_charge": "+1", "above_valence_edge_in_hse06_ev": 3.49, "below_conduction_edge_in_hse06_ev": 0.45}, {"from_charge": "+1", "to_charge": "+2", "above_valence_edge_in_hse06_ev": 1.6, "below_conduction_edge_in_hse06_ev": 2.34}], "states_in_hse06": [{"charge": "+2", "unpaired_electrons": 0, "lowest_of_the_charges_tried_at_fermi_levels": "below 2.25 eV", "formation_energy_in_r2scan_ev": -7.56, "correction_included_in_hse06_ev": 0.15, "bonds_of_the_added_W": "O at 1.71, O at 1.78, O at 1.99, O at 2.01, O at 2.04, O at 2.17 Å", "unpaired_electrons_tried_in_either_method": [0], "starts": {"HSE06": 1, "r²SCAN": 12}, "largest_force_ev_per_angstrom": 0.038, "relaxed_positions_of_atoms_that_moved_over_0.15_angstrom": {"O2": [4.28, 8.93, 10.47], "O3": [10.46, 2.66, 9.58], "O6": [0.27, 11.54, 8.78], "O7": [6.34, 4.19, 11.37], "O8": [8.76, 3.0, 3.12], "O12": [10.99, 8.04, 4.53], "O13": [8.08, 9.58, 9.61], "O14": [2.04, 4.32, 10.71], "O15": [10.85, 6.63, 7.19], "O16": [8.65, 3.01, 0.54], "O17": [8.9, 0.67, 8.48], "O18": [0.09, 1.45, 4.77], "O19": [8.66, 5.78, 0.78], "O20": [6.94, 1.37, 10.38], "O21": [9.19, 10.93, 6.15], "O22": [8.99, 6.17, 4.86], "O23": [3.56, 7.24, 8.02], "O25": [9.54, 0.69, -0.22], "O27": [10.77, 7.61, 0.86], "O30": [6.51, 2.38, 1.9], "O36": [7.98, 3.39, 9.25], "O37": [-0.7, -0.41, 6.5], "O40": [9.57, 10.6, 2.13], "O41": [8.29, 8.62, 0.61], "O42": [9.18, 7.15, 9.38], "O45": [3.39, 2.88, 8.14], "O46": [11.63, 6.04, 9.7], "O55": [6.84, 7.75, 8.05], "O57": [0.55, 9.97, -0.31], "O60": [13.16, 1.88, 7.13], "O62": [10.51, 5.78, 2.81], "O63": [10.66, 1.19, 2.38], "O67": [7.49, 11.35, 0.47], "O68": [2.72, 11.18, 9.89], "Te69": [7.45, 4.09, 1.58], "Te70": [2.18, 6.14, 7.47], "Te74": [9.04, 10.33, 0.21], "Te75": [0.37, 5.61, 0.13], "Te76": [0.77, 11.72, -0.69], "Te77": [10.87, 6.16, 4.69], "Te78": [8.24, 4.29, 5.47], "Te80": [10.36, 11.34, 7.79], "Te81": [9.32, 7.09, 1.93], "Te85": [3.0, 9.36, 9.21], "Te86": [10.1, 5.7, 8.55], "Te87": [2.26, 2.89, 0.34], "Te88": [6.16, 3.53, 9.6], "Te90": [8.75, 1.3, 2.34], "Te91": [11.37, 1.94, 6.68], "Te93": [7.49, 7.85, 9.92], "Te96": [6.19, 12.03, 10.26], "Te98": [0.17, 2.23, 2.75], "Te100": [2.94, 1.03, 8.6], "W102": [9.03, 1.86, 10.08]}}, {"charge": "+1", "unpaired_electrons": 1, "carriers": "on or beside the defect", "formation_energy_in_r2scan_ev": -5.31, "correction_included_in_hse06_ev": -0.02, "bonds_of_the_added_W": "O at 1.70, O at 1.99, O at 2.00, O at 2.06, O at 2.08, O at 2.16 Å", "atoms_with_most_spin": [{"atom": "W102", "spin": 0.73}], "other_minima": [{"uncorrected_energy_over_this_in_hse06_ev": 0.18, "unpaired_electrons": 1}], "unpaired_electrons_tried_in_either_method": [1], "starts": {"HSE06": 2, "r²SCAN": 17}, "largest_force_ev_per_angstrom": 0.035, "relaxed_positions_of_atoms_that_moved_over_0.15_angstrom": {"O3": [10.36, 2.87, 9.63], "O5": [5.51, 3.93, 7.32], "O6": [0.4, 11.82, 8.7], "O7": [6.35, 4.26, 11.36], "O8": [8.73, 3.0, 3.23], "O11": [7.73, 5.27, 6.95], "O12": [10.92, 8.05, 4.44], "O13": [8.04, 9.51, 9.62], "O15": [10.66, 6.88, 7.01], "O16": [8.65, 2.98, 0.61], "O17": [8.98, 0.76, 8.4], "O18": [0.69, 2.23, 5.19], "O19": [8.65, 5.76, 0.8], "O20": [6.99, 1.25, 10.41], "O21": [9.07, 10.83, 6.05], "O23": [3.58, 7.21, 7.98], "O25": [9.71, 0.58, -0.28], "O27": [10.72, 7.65, 0.83], "O30": [6.47, 2.37, 1.84], "O33": [6.03, 5.5, 9.15], "O36": [7.82, 3.37, 9.14], "O37": [-0.72, -0.4, 6.29], "O40": [9.6, 10.61, 2.11], "O41": [8.25, 8.58, 0.69], "O42": [9.17, 7.05, 9.39], "O44": [9.9, 3.85, 5.8], "O45": [3.06, 2.59, 7.89], "O46": [11.67, 6.29, 9.56], "O53": [4.51, 1.01, 9.62], "O55": [6.81, 7.67, 8.01], "O57": [0.34, 10.12, -0.46], "O60": [11.87, 4.44, 7.44], "O62": [10.58, 5.8, 2.76], "O67": [7.5, 11.29, 0.49], "O68": [2.92, 11.25, 9.86], "Te69": [7.43, 4.11, 1.54], "Te70": [2.19, 6.11, 7.43], "Te74": [9.05, 10.25, 0.25], "Te76": [0.37, 11.92, -0.65], "Te77": [10.87, 6.19, 4.66], "Te80": [10.58, 11.51, 7.71], "Te81": [9.29, 7.09, 1.94], "Te85": [3.03, 9.45, 9.25], "Te86": [10.24, 5.71, 8.35], "Te88": [6.05, 3.58, 9.57], "Te90": [8.84, 1.34, 2.37], "Te91": [11.29, 2.8, 6.76], "Te93": [7.51, 7.75, 9.88], "Te96": [6.31, 11.89, 10.29], "W102": [8.99, 1.92, 10.01]}}, {"charge": "0", "unpaired_electrons": 0, "carriers": "some trapped elsewhere in the film", "lowest_of_the_charges_tried_at_fermi_levels": "above 2.25 eV and below 2.90 eV", "formation_energy_in_r2scan_ev": -4.03, "bonds_of_the_added_W": "O at 1.72, O at 1.76, O at 1.94, O at 1.98, O at 2.15, O at 2.17 Å", "trapped_pairs": [{"what": "a pair of electrons", "mainly_on": [{"atom": "Te80", "share": 0.59, "from_the_added_atom_angstrom": 3.7, "bonds": "O at 1.97, O at 2.12, O at 2.26 Å"}]}], "unpaired_electrons_tried_in_either_method": [0, 2], "starts": {"HSE06": 2, "r²SCAN": 21}, "largest_force_ev_per_angstrom": 0.021, "relaxed_positions_of_atoms_that_moved_over_0.15_angstrom": {"O1": [3.12, 4.67, 6.12], "O2": [4.16, 9.05, 10.72], "O3": [9.93, 2.71, 8.98], "O4": [5.45, 7.67, 1.34], "O5": [5.1, 3.97, 7.74], "O6": [0.5, 12.08, 8.38], "O7": [6.32, 4.36, 11.58], "O8": [8.98, 2.99, 3.03], "O9": [9.15, 12.49, 3.78], "O10": [1.51, 7.26, 0.16], "O11": [8.17, 5.29, 7.13], "O12": [10.89, 8.19, 4.15], "O13": [7.78, 9.58, 9.55], "O15": [10.48, 7.06, 6.98], "O16": [8.64, 3.06, 0.36], "O17": [8.06, 0.79, 8.47], "O18": [0.77, 2.11, 5.0], "O19": [8.66, 5.85, 0.64], "O20": [6.68, 1.47, 10.62], "O21": [9.2, 10.78, 5.79], "O22": [9.08, 6.1, 4.69], "O23": [3.86, 6.75, 7.79], "O24": [5.44, 1.42, 7.04], "O25": [9.54, 0.72, -0.64], "O26": [1.74, 9.02, 4.22], "O28": [3.98, 11.3, 5.62], "O29": [8.17, 9.47, 4.04], "O31": [1.75, 1.8, 9.76], "O32": [3.04, 8.38, 1.89], "O33": [5.9, 5.62, 9.31], "O36": [7.49, 3.46, 9.25], "O37": [-0.1, -1.36, 5.9], "O38": [4.99, 12.31, 0.55], "O40": [9.48, 10.57, 1.87], "O42": [8.87, 7.13, 9.29], "O44": [10.14, 3.86, 5.62], "O45": [2.88, 2.34, 7.45], "O47": [6.23, 2.04, 4.52], "O48": [1.33, 6.51, 2.95], "O50": [3.54, 11.19, 2.7], "O53": [4.33, 1.11, 9.57], "O55": [6.45, 7.78, 8.04], "O57": [0.13, 10.26, -0.9], "O58": [2.35, 9.4, 6.86], "O60": [12.19, 4.67, 7.07], "O61": [13.31, 7.26, 6.08], "O63": [10.87, 1.22, 2.33], "O65": [7.97, 2.58, 6.41], "O66": [0.5, 2.54, 0.66], "O67": [7.42, 11.39, 0.37], "O68": [2.77, 11.29, 9.9], "Te69": [7.62, 4.12, 1.54], "Te70": [2.09, 5.66, 7.31], "Te71": [5.12, 1.89, 2.96], "Te73": [6.98, 1.06, 6.03], "Te74": [8.92, 10.3, 0.0], "Te75": [0.23, 5.94, -0.12], "Te76": [0.23, 12.06, -1.0], "Te77": [10.96, 6.34, 4.42], "Te78": [8.3, 4.41, 5.5], "Te79": [9.73, 10.63, 3.86], "Te80": [10.68, 11.76, 7.19], "Te81": [9.23, 7.2, 1.78], "Te82": [5.6, 6.11, 7.45], "Te83": [7.82, 9.07, 5.96], "Te84": [2.71, 12.24, 4.1], "Te86": [10.0, 5.93, 8.3], "Te88": [5.77, 3.72, 9.85], "Te89": [4.27, 2.95, 6.35], "Te90": [8.96, 1.3, 2.25], "Te91": [11.53, 2.97, 6.64], "Te92": [3.81, 7.27, 0.5], "Te93": [7.21, 7.84, 9.87], "Te95": [1.21, 8.27, 2.47], "Te96": [6.15, 12.02, 10.28], "Te98": [0.36, 2.42, 2.61], "Te99": [0.83, 8.86, 5.92], "Te100": [2.77, 0.69, 8.64], "W102": [8.61, 1.9, 9.73]}}, {"charge": "−1", "unpaired_electrons": 1, "carriers": "some trapped elsewhere in the film", "lowest_of_the_charges_tried_at_fermi_levels": "above 2.90 eV", "formation_energy_in_r2scan_ev": -1.67, "correction_included_in_hse06_ev": 0.15, "bonds_of_the_added_W": "O at 1.72, O at 1.77, O at 1.93, O at 1.97, O at 2.14, O at 2.17 Å", "atoms_with_most_spin": [{"atom": "Te91", "spin": 0.6, "from_the_added_atom_angstrom": 4.3, "bonds": "O at 1.88, O at 1.92 Å"}], "trapped_pairs": [{"what": "a pair of electrons", "mainly_on": [{"atom": "Te80", "share": 0.58, "from_the_added_atom_angstrom": 3.7, "bonds": "O at 1.97, O at 2.13, O at 2.23 Å"}]}], "other_minima": [{"uncorrected_energy_over_this_in_hse06_ev": 0.2, "unpaired_electrons": 1}], "unpaired_electrons_tried_in_either_method": [1, 3], "starts": {"HSE06": 2, "r²SCAN": 20}, "largest_force_ev_per_angstrom": 0.031, "relaxed_positions_of_atoms_that_moved_over_0.15_angstrom": {"O1": [3.21, 4.69, 6.17], "O2": [4.18, 9.08, 10.73], "O3": [10.08, 2.74, 9.11], "O4": [5.43, 7.69, 1.37], "O5": [5.28, 4.01, 7.69], "O6": [0.53, 12.04, 8.39], "O7": [6.35, 4.38, 11.56], "O8": [8.92, 2.96, 3.0], "O9": [9.15, 12.49, 3.76], "O10": [1.54, 7.24, 0.0], "O11": [8.1, 5.46, 7.14], "O12": [10.99, 8.24, 4.12], "O13": [7.85, 9.57, 9.53], "O15": [10.49, 7.03, 7.01], "O16": [8.65, 3.04, 0.38], "O17": [8.18, 0.93, 8.37], "O18": [0.71, 1.97, 4.95], "O19": [8.72, 5.81, 0.7], "O20": [6.75, 1.45, 10.56], "O21": [9.24, 10.78, 5.79], "O22": [8.94, 6.54, 4.77], "O23": [3.83, 6.75, 7.92], "O24": [5.57, 1.47, 7.04], "O25": [9.54, 0.7, -0.66], "O26": [1.81, 8.93, 4.3], "O27": [10.73, 7.76, 0.82], "O28": [3.99, 11.35, 5.67], "O29": [8.19, 9.48, 4.04], "O31": [1.77, 1.78, 9.8], "O32": [2.99, 8.38, 1.88], "O33": [5.94, 5.65, 9.31], "O36": [7.6, 3.51, 9.27], "O37": [-0.07, -1.42, 5.9], "O38": [5.03, 12.34, 0.54], "O40": [9.51, 10.57, 1.87], "O42": [8.85, 7.07, 9.32], "O44": [10.02, 4.3, 5.38], "O45": [3.04, 2.42, 7.56], "O46": [11.55, 6.45, 9.51], "O47": [6.26, 2.07, 4.5], "O50": [3.55, 11.24, 2.71], "O51": [4.43, 10.11, 8.19], "O53": [4.36, 1.09, 9.57], "O55": [6.44, 7.84, 8.07], "O56": [3.51, 1.46, 4.6], "O57": [0.15, 10.24, -0.88], "O58": [2.38, 9.39, 6.9], "O60": [12.26, 4.64, 6.96], "O61": [13.32, 7.22, 6.17], "O62": [10.44, 5.83, 2.76], "O63": [10.84, 1.22, 2.33], "O65": [8.0, 2.81, 6.32], "O67": [7.45, 11.37, 0.36], "O68": [2.77, 11.3, 9.89], "Te69": [7.62, 4.1, 1.56], "Te70": [2.07, 5.57, 7.36], "Te71": [5.11, 1.9, 2.97], "Te72": [4.48, 9.7, 6.27], "Te73": [7.13, 1.2, 6.03], "Te74": [8.95, 10.29, -0.01], "Te75": [0.28, 5.9, -0.11], "Te76": [0.26, 12.03, -1.0], "Te77": [10.84, 6.35, 4.61], "Te78": [8.21, 4.67, 5.43], "Te79": [9.75, 10.63, 3.86], "Te80": [10.71, 11.74, 7.17], "Te81": [9.28, 7.16, 1.85], "Te82": [5.57, 6.19, 7.47], "Te83": [7.82, 9.06, 5.94], "Te84": [2.68, 12.29, 4.11], "Te86": [9.91, 5.86, 8.27], "Te88": [5.85, 3.76, 9.81], "Te89": [4.36, 2.98, 6.37], "Te90": [8.94, 1.28, 2.23], "Te91": [11.7, 2.81, 6.75], "Te92": [3.77, 7.29, 0.52], "Te93": [7.22, 7.87, 9.89], "Te95": [1.16, 8.24, 2.59], "Te96": [6.18, 12.02, 10.27], "Te97": [5.25, 10.76, 2.01], "Te98": [0.31, 2.42, 2.65], "Te99": [0.87, 8.81, 5.99], "Te100": [2.79, 0.72, 8.63], "W102": [8.69, 1.94, 9.74]}}]}